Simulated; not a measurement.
{"formula": "SrDy2Al2O7", "space_group": "I4/mmm", "property": "band gap under pressure", "method": {"name": "r²SCAN, from cells of slightly less and more volume with the shape and atoms relaxed, at 0 K", "program": "our DFT code", "known_error": "In our tests of r²SCAN on nine mostly stiff crystals without moments, the gap's dE/d ln V was on average 1.0 eV from the measured one and its dE/dP 7 meV per GPa, though a soft crystal's error per GPa can be many times that; none of those tests used our PAW files with 4f in the core."}, "notes": ["With 4f held in the core, the band edges are those of the other electrons, and the real crystal may have a 4f level between them.", "The remaining notes are on the crystal's structure and ground state.", "Dy is calculated as trivalent, with its 4f electrons held in the core, so their moment and levels are left out. Its PAW file is pslibrary's, regenerated with an added f projector that was set by agreement with VASP.", "The gap in r²SCAN is usually too narrow, but the 4f levels that are left out, above all Pr's and Tb's, can really lie inside a wide gap, and make the real one narrower still."], "caution": "Some of these results are doubtful; see the notes after them.", "values": {"gap_slope_with_pressure_meV_per_GPa": -1.0, "gap_slope_with_log_volume_eV": 0.2, "least_direct_gap_slope_with_log_volume_eV": 1.13, "hydrostatic_bulk_modulus_GPa": 193}, "measured": ["Measured: bulk modulus 188 GPa (polycrystal, sound velocity)."], "structure": {"cell": {"a": 3.689, "c": 19.473}, "sites": [["Sr", "2a", 0, 0, 0], ["Dy", "4e", 0, 0, 0.1816], ["Al", "4e", 0, 0, 0.4036], ["O", "2b", 0, 0, 0.5], ["O", "4e", 0, 0, 0.2952], ["O", "8g", 0, 0.5, 0.1059]], "relaxed_in": "r²SCAN", "starting_structure": "a calculated one from the Open Quantum Materials Database"}, "ground_state": {"method": "r²SCAN", "program": "our DFT code", "energy_above_hull_meV_per_atom": 0, "band_gap_eV": 4.54, "magnetic_order_without_4f_moments": "none"}, "repeats": [{"of": "a calculation under pressure", "report": ["This is VASP's calculation of the response to pressure, in r²SCAN, after the crystal was relaxed again.", "Under pressure: with 2% less and more volume (steps of 0.02 in ln V), and the shape and atoms relaxed, the pressure changes by +4.04 and −3.70 GPa, which is a bulk modulus of 194 GPa.", "The r²SCAN gap changes by −5 meV when squeezed and by +2 meV when stretched, so dE/d ln V is 0.17 eV and dE/dP is −0.9 meV per GPa.", "The least direct gap changes by −23 meV when squeezed and by +20 meV when stretched, so its dE/d ln V is 1.08 eV and its dE/dP is −5.6 meV per GPa.", "To allow for noise, this repeat takes a kink 1.5 times as large as a first run would. It may leave a strained cell's shape less fully relaxed, and doesn't refine its search for the band edges.", "The f projector that our DFT code uses for Dy was set by agreement with VASP, so the two codes aren't wholly independent here."], "run_times": {"this_calculation": ["The learned potential PET-OMat, finite-difference Hessian to precondition DFT's relaxation, 4 runs (12 atoms): 8 to 10 s each on 4 vCPUs (Intel Xeon), summing to 34 s."]}}], "notes_on_the_results": {"notes": ["With 2% less and more volume (steps of 0.02 in ln V), and the shape and atoms relaxed, the pressure changes by +4.02 and −3.70 GPa, which is a bulk modulus of 193 GPa. Each 1% of volume changes a by 0.35% and c by 0.30%.", "The r²SCAN gap changes by −6 meV when squeezed and by +2 meV when stretched, so dE/d ln V is 0.20 eV and dE/dP is −1.0 meV per GPa. The two sides differ, so that slope is rough.", "The least direct gap changes by −25 meV when squeezed and by +21 meV when stretched, so its dE/d ln V is 1.13 eV and its dE/dP is −5.9 meV per GPa.", "A slope of under 1 eV in the volume is within the method's error, so even its sign is unsure."]}, "run_times": {"this_property": ["Our DFT code, r²SCAN relaxation in a fixed cell, 5 runs (12 atoms, 288 k-points): from 6 s (1 step) to 17 s (5 steps) on 16 vCPUs (AMD EPYC), summing to 54 s.", "Our DFT code, r²SCAN single point with band energies, 3 runs (12 atoms, bands at 29 k-points): from 10 s (72 k-points) to 13 s (100 k-points) on 4 vCPUs (AMD EPYC), summing to 35 s.", "Together these used 17 vCPU-minutes."]}}